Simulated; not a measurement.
{"formula": "Nd2Zr2O7", "space_group": "Fd-3m", "property": "relaxed structure and ground state", "method": {"name": "optB86b-vdW", "program": "VASP 6.6.1", "in_general": "The crystal is relaxed with density functional theory in VASP, a plane-wave PAW code, using optB86b-vdW, a nonlocal van der Waals functional, with spin. DFT starts from a learned potential's guess (PET-MAD or PET-OMat) where that lies near the starting structure, and from the starting structure too where the guess goes far. A few collinear magnetic orders are tried wherever a moment survives, and the relaxation keeps the starting symmetry unless such an order lowers it. All this is at 0 K, for perfectly ordered crystals, without zero-point energy, spin–orbit coupling or a Hubbard U. VASP gives the energies, forces and stresses, and our own optimiser moves the atoms and the cell, with the stress corrected for the finite cutoff.", "caveats": ["Holding 4f in the core can leave false steps in formation energy against La and Lu, which keep it in the valence. We haven't measured them in optB86b-vdW. A frozen 4f shell overstates the lanthanides' contraction. In our r²SCAN tests against measured cells, insulators' volumes were typically 2% too large with Pr or Nd and 1 to 2% too small with Dy to Tm, against 0.5% too large with Y, La or Lu.", "Our PAW files hold the 4f electrons of Nd in the core, as those of a trivalent ion, so its 4f moments and levels are left out unless a method treats that shell by name."]}, "notes": ["Nd is calculated as trivalent, with its 4f electrons held in the core, so their moment and levels are left out.", "Holding 4f in the core can leave false steps in formation energy against La and Lu, which keep it in the valence. We haven't measured them in optB86b-vdW. A frozen 4f shell overstates the lanthanides' contraction. In our r²SCAN tests against measured cells, insulators' volumes were typically 2% too large with Pr or Nd and 1 to 2% too small with Dy to Tm, against 0.5% too large with Y, La or Lu."], "structure": {"origin_choice": 2, "cell": {"a": 10.7}, "sites": [["Nd", "16c", 0, 0, 0], ["Zr", "16d", 0.5, 0.5, 0.5], ["O", "8a", 0.125, 0.125, 0.125], ["O", "48f", 0.415, 0.125, 0.125]], "relaxed_in": "optB86b-vdW", "starting_structure": "a measured one from the Crystallography Open Database", "before_relaxation": {"space_group": "Fd-3m", "origin_choice": 2, "cell": {"a": 10.684}, "sites": [["Nd", "16c", 0, 0, 0], ["Zr", "16d", 0.5, 0.5, 0.5], ["O", "8a", 0.125, 0.125, 0.125], ["O", "48f", 0.4154, 0.125, 0.125]]}}, "values": {"volume_Å3_per_atom": 13.92, "density_g_per_cm3": 6.32, "formation_energy_eV_per_atom": -3.645, "band_gap_eV": 3.53, "least_direct_gap_eV": 3.54, "magnetic_order_without_4f_moments": "none"}, "measured": ["Measured at an unlisted temperature: a = 10.684 Å (Physica Status Solidi, Sectio B: Basic Research 101, 765, 1980; COD 1530978). The relaxed volume is 0.5% larger. In the measured cell, the relaxed fractional coordinates put every atom within 0.01 Å of its measured place."], "notes_on_the_results": {"notes": ["Relaxed Nd₂Zr₂O₇: space group Fd-3m, 22 atoms in the primitive cell, 13.92 Å³ per atom, 6.32 g/cm³", "Neighbours: Nd has 8 O (2 at 2.32 and 6 at 2.59 Å). Zr has 6 O at 2.10 Å [ZrO₆ octahedron, angles 82 to 98°]. O1 has 4 Nd at 2.32 Å. O2 has 2 Zr at 2.10 Å (129° apart) and 2 Nd at 2.59 Å. The shortest Nd–Nd distance is 3.78 Å, Nd–Zr 3.78 Å and Zr–Zr 3.78 Å.", "Formation energy: −3.645 eV per atom, from double hcp Nd (space group P6_3/mmc), hcp Zr (space group P6_3/mmc) and O₂ molecules.", "Magnetism: no moments survive from a start with parallel spins. Nd's 4f moment is left out, since its 4f electrons are held in the core.", "Band gap (optB86b-vdW): 3.53 eV, indirect, from X to Γ. The least direct gap is 3.54 eV, at Γ."]}, "run_times": {"this_calculation": ["The learned potential PET-OMat, first guess at the structure, which DFT may not use (22 atoms): 9 s on 4 vCPUs (AMD EPYC).", "VASP, optB86b-vdW single point, 2 runs (22 atoms): 69 s (16 k-points, spin-polarised, light settings) and 2.0 min (4×4×4 k-mesh) on 32 vCPUs (Intel Xeon).", "The learned potential PET-OMat, finite-difference Hessian to precondition DFT's relaxation (22 atoms): 12 s on 4 vCPUs (AMD EPYC).", "VASP, optB86b-vdW relaxation (22 atoms, 16 k-points, 3 steps): 2.3 min on 32 vCPUs (Intel Xeon).", "VASP, optB86b-vdW single point with band energies (22 atoms, 3×3×3 k-mesh, bands at 25 k-points): 1.8 min on 32 vCPUs (AMD EPYC).", "Together these used 3.9 vCPU-hours."]}}